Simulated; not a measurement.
{"formula": "Zr2Si", "space_group": "I4/mcm", "property": "surface energy and work function", "of": {"face": "(1 1 0)", "terminations": ["Zr, with 2 Si at 0.87 Å beneath it as cut", "2 Zr, with Zr at 1.48 Å beneath it as cut"]}, "method": {"name": "r²SCAN on a slab", "program": "dft", "known_error": "In our r²SCAN tests, work functions were 0.2 eV too low on average and up to 0.7 (37 faces of 16 crystals), and five elements' mean surface energies within 21% of measurement; compounds' are untested."}, "notes": ["The surface stress is rough: in our test on one face of a metal, it went from 0.8 to 1.9 N/m with the mesh and the thickness.", "The cut breaks 36.2 Zr–Zr (2.95 to 3.53 Å) and 16.1 Zr–Si (2.83 Å) bonds per nm², for the two new faces together.", "The slab's two sides differ, so its energy and stress are their means, and any pair of numbers is in the order of the terminations.", "The slab is bare and stoichiometric. A learned potential (PET-OMat) chose its cut and starting positions, from which r²SCAN relaxed it, with its middle held. A reconstruction may have been missed, and no other thickness was tried."], "structure": {"cell": {"a": 6.628, "c": 5.298}, "sites": [["Zr", "8h", 0.1576, 0.6576, 0], ["Si", "4a", 0, 0, 0.25]], "relaxed_in": "r²SCAN", "starting_structure": "a measured one from the Crystallography Open Database", "slab": {"atoms": 18, "thickness_A": 14.1, "surface_cell": {"a": 5.3, "b": 5.38, "gamma": 60.5}}}, "values": {"mean_surface_energy_J_per_m2": 2.32, "work_function_eV": [2.97, 3.3], "mean_tensile_surface_stress_averaged_over_directions_N_per_m": 1.9, "outer_atoms_move_out_from_slab_middle_A": [{"Zr": -0.17}, {"Zr": -0.12}]}, "ground_state": {"method": "r²SCAN", "program": "dft", "energy_above_hull_meV_per_atom": 0, "magnetic_order": "none"}, "run_times": {"this_property": ["The learned potential PET-OMat, first guess at the structure, which DFT may not use (6 atoms): 14 s on 4 vCPUs (AMD EPYC).", "The learned potential PET-OMat, screening and relaxations of candidate slabs, 3 runs (at most 112 atoms): from 27 s (1 face) to 81 s (13 faces) on 16 vCPUs (Intel Xeon), summing to 2.3 min.", "r²SCAN relaxation in a fixed cell, 4 runs (cell with vacuum): from 64 s (30 atoms, 42 k-points, 4 steps) to 7.0 min (60 atoms, 21 k-points, 5 steps) on 16 vCPUs, summing to 13 min.", "r²SCAN single point, 5 runs: from 45 s (18 atoms, 121 k-points, cell with vacuum) to 2.8 min (60 atoms, 55 k-points, cell with vacuum) on 16 vCPUs (AMD EPYC), summing to 6.8 min.", "r²SCAN single point, 3 runs (6 atoms): from 49 s (1,694 k-points) to 93 s (1,980 k-points) on 4 vCPUs, summing to 3.5 min.", "Together these used 6.1 vCPU-hours.", "These runs were for 4 cuts of its faces together."]}}